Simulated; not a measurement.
{"formula": "Sc4RhCu2In", "space_group": "R-3m", "property": "optical response and colour of a metal", "method": {"name": "r²SCAN", "program": "dft", "known_error": "In our tests on 21 metals, its reflectance near 633 nm missed the measured one by 4 percentage points in the median, but by 19 to 28 in copper, TiN and AuAl₂, and in an earlier test by 38 in VN."}, "notes": ["The spectrum is that of independent particles, without local fields or spin–orbit coupling. The free electrons' damping isn't calculated, but taken as 0.1 eV. The transitions between bands are smeared by 0.1 eV, and their lifetimes, which would smooth peaks and dips, are left out.", "A reflectance is a flat surface's at normal incidence, and the colour is that of its mirror reflection in daylight. They and ε are means over polarisations. The film is free-standing and has that mean ε, and the sunlight is AM1.5G. The sphere is far smaller than the wavelength, and a value for a range is a mean over photon energy.", "r²SCAN puts the filled d bands of Cu too high, so any transitions from them begin too low, in a true metal by some tenths of an eV.", "The lowest plasmon is taken as the first energy at which ε₁ rises through zero with an ε₂ under 2, or under 5 if that zero is sharp. The strongest peak of energy loss can lie far higher. Over 8 eV ε₁ often grazes zero, so the plasmon can be many eV wide, and another zero could have counted. Its energy hasn't been tested against measurement."], "structure": {"cell": {"a": 4.692, "c": 22.988}, "sites": [["Sc", "6c", 0, 0, 0.1157], ["Sc", "6c", 0, 0, 0.3683], ["Rh", "3a", 0, 0, 0], ["Cu", "6c", 0, 0, 0.2436], ["In", "3b", 0, 0, 0.5]], "relaxed_in": "r²SCAN", "starting_structure": "a calculated one from the Alexandria database"}, "values": {"unscreened_plasma_energy_of_free_electrons_eV": 4.17, "least_unscreened_plasma_energy_over_polarisations_eV": 3.7, "polarisation_of_plasmon_and_onset": "across c", "lowest_plasmon_eV": 12.85, "interband_onset_eV": null, "reflectance_percent": {"450 nm": 39, "550 nm": 43, "633 nm": 45, "650 nm": 45}, "permittivity_at_633_nm": {"ε1": -0.2, "ε2": 12}, "interband_ε2": {"0.5 eV": 58, "0.75 eV": 48, "1 eV": 26, "1.25 eV": 17, "1.5 eV": 13, "2 eV": 11, "3 eV": 11, "5 eV": 11}, "plasmonic_quality_−ε1/ε2_at_633_nm": 0.02, "colour_CIELAB": {"L*": 71, "a*": 2, "b*": 4, "C*": 4}, "sunlight_absorbed_by_an_opaque_piece_percent": 44, "daylight_through_a_10_nm_film_percent": 38, "width_of_hyperbolic_range_eV": 0.0, "absorption_of_a_small_sphere_in_water_um2_per_um3": {"400 to 700 nm": 20, "700 to 1350 nm": 8.2}, "mean_interband_ε2_from_800_to_2500_nm": 31}, "ground_state": {"method": "r²SCAN", "program": "dft", "energy_above_hull_meV_per_atom": 32, "magnetic_order": "none"}, "notes_on_the_results": {"notes": ["The free electrons' plasma energy is 4.17 eV (4.4 across c and 3.7 along c). The plasmon is given for light polarised across c, where the crystal conducts best. That polarisation's ε₁ first rises through zero at 1.99 eV, but with an ε₂ of 10 that is too damped to count as a plasmon. The lowest zero that is sharp, or has little loss, is the plasmon at 12.85 eV.", "Up to 8 eV, the mean ε₂ of the transitions between bands has a local peak of 12 at 4.3 eV. For light polarised across c, the ε₂ of the transitions between bands is already over 1 at 0.3 eV, the lowest energy that is looked at, so no onset is given. A clear window, in which it stays under 1 just above the plasmon, is looked for only where the plasmon lies under 5 eV.", "At 633 nm, depending on the polarisation, it reflects 43% across c and 48% along c, a contrast of 5 points.", "The absorption of a small sphere of it in water has no strong, clear peak between 0.5 and 5 eV, but rises to 46 μm² per μm³ by 5 eV. The sphere's plasmon needs ε₁ near −3.5 and a small ε₂.", "From 4.37 eV to 4.75 eV, ε₁ is negative for one polarisation and positive for another. But to count as hyperbolic it has to be larger in size than ε₂ in both, and no such range is 0.05 eV wide. Within that stretch it comes nearest at 4.48 eV, where ε is 1.3 + 11i across c and −1.6 + 12i along c."]}, "run_times": {"this_property": ["r²SCAN single point with independent-particle optics (8 atoms, 500 k-points, 126 bands, k·p interpolation between the k-points): 84 s on 4 vCPUs (AMD EPYC)."]}}